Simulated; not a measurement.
{"formula": "Ca6Au5In", "space_group": "Cmmm", "property": "plasma frequency and Fermi velocity", "method": {"name": "r²SCAN", "program": "The DFT code and BoltzTraP2 26.3.1", "known_error": "In our tests on 28 metals, its plasma frequencies missed the measured ones by 13% in the median and were mostly too high, most of all in the magnets Fe and FeSn, at 1.7 and 2.6 times the measured."}, "notes": ["BoltzTraP2 interpolated the bands from 2169 irreducible k-points. The sums over the Fermi surface are at 300 K, without spin–orbit coupling. The plasma frequency is Drude's, unscreened. All electrons are taken to have one mean free path λ, which isn't calculated. Correlations that make electrons heavier are left out."], "values": {"plasma_frequency_eV": 4.81, "rms_fermi_velocity_1e5_m_per_s": 5.82, "resistivity_times_mean_free_path_1e-16_ohm_m2": 13.8, "lowest_plasma_frequency_eV": 4.25, "highest_plasma_frequency_eV": 5.53, "resistivity_times_mean_free_path_along_best_axis_1e-16_ohm_m2": 11.3, "resistivity_times_mean_free_path_along_worst_axis_1e-16_ohm_m2": 16.1}, "structure": {"cell": {"a": 5.154, "b": 15.528, "c": 7.268}, "sites": [["Ca", "4k", 0, 0, 0.2382], ["Ca", "8n", 0, 0.3286, 0.2506], ["Au", "2b", 0.5, 0, 0], ["Au", "4i", 0, 0.1681, 0], ["Au", "4j", 0, 0.1546, 0.5], ["In", "2c", 0.5, 0, 0.5]], "relaxed_in": "r²SCAN", "starting_structure": "a calculated one from the Alexandria database"}, "ground_state": {"method": "r²SCAN", "program": "dft", "energy_above_hull_meV_per_atom": 52, "magnetic_order": "none"}, "notes_on_the_results": {"notes": ["The plasma frequency is 5.53 eV along c, 4.55 along a and 4.25 along b, with a root mean square of 4.81. On their own k-mesh, these sums have 0.63 states per eV and atom at the Fermi level.", "The resistivity times λ is 11.3 × 10⁻¹⁶ Ω m² along c, 14.8 along a and 16.1 along b, with a harmonic mean of 13.8.", "The remaining notes are on the crystal's structure and ground state.", "Spin–orbit coupling takes the ground state's density of states at the Fermi level from 0.64 to 0.50 per eV per atom."]}, "run_times": {"this_property": ["r²SCAN single point with band energies, 10 runs (12 atoms, 160 k-points): from 18 s (bands at 136 k-points) to 57 s (bands at 1,085 k-points) on 16 vCPUs (AMD EPYC), summing to 5.7 min.", "BoltzTraP2, band interpolation and Boltzmann transport, 5 runs (12 atoms, 7 bands): from 6 s (60 irreducible k-points) to 30 s (2,169 irreducible k-points) on 4 vCPUs (AMD EPYC), summing to 61 s.", "Together these used 95 vCPU-minutes."]}}